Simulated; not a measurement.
{"step": "C2H2* → 2 CH*", "covered_by": "O*, 12 in the cell, or 11.9 a nm²", "face": "Rh(111)", "about": "Part of a network of reactions for the thermal atomic layer deposition of Rh on itself. The slab was cut from the crystal at rev-vdW-DF2's lattice (a = 3.811 Å), and is 6.6 Å thick, with its lowest 50% of atoms held. In rev-vdW-DF2's tests of this slab with Cl, CO and an adatom, a finer k-mesh than the energies' moved an energy of adsorption by up to 0.01 eV (0.6%), a wider cell (where the site was the same) by 0.04 eV (2.1%), and more held layers by 0.06 eV (3.0%), where the percentages are of those energies' mean size. The clean slab has no moment in rev-vdW-DF2, but r²SCAN+rVV10 has a magnetic state that is 3 meV an atom lower, which isn't used.", "method": "Plane-wave PAW DFT in our DFT code. rev-vdW-DF2 made the structures and vibrations, from starts that learned potentials proposed, and r²SCAN+rVV10, optB88-vdW and RPBE are single points on those structures. optB88-vdW is close kin to rev-vdW-DF2, so their agreement shows little. RPBE has no dispersion, so it binds large fragments too weakly, to the slab and to each other. A star marks what is adsorbed. Energies are electronic, with no zero-point energy unless they say so. PET-MAD ran with D3 dispersion. The slab is Rh64, with its lowest 32 atoms held, in a cell of 1.01 nm² by 22.5 Å, with a dipole correction. Its k-mesh is 2×2 shifted for structures and 3×3 shifted for energies, which are extrapolated from a Gaussian smearing of 0.2 eV. Each energy had a search for lower electronic states. rev-vdW-DF2's also tested for a magnet, and the other methods have spin only where it found one. In a bond or a structure the slab's atoms are marked (s) and the layer's (l), and z is from the slab's highest atom under the layer alone. Atoms count as bonded within 1.22 times the sum of their covalent radii plus 0.1 Å, and hollows of different stacking aren't told apart. Wavenumbers are with the slab held still, so by the reduced mass the stretch of a bond to one of its atoms is too low, by up to about half where that atom is much the lighter. The layer is held still too, so the stretch of a heavy atom's bond to one of its light atoms can be several times too low. The layer's copies are spectators, and whatever the equation names is added to them. Every structure has that same count, which stay whole on the slab but are arranged anew, and its energy is taken against the layer alone, as its own search arranged it, which needn't be the lowest way. What is added can squeeze the spectators into the rest of a small cell, which can cost more than on a wide face at this coverage. Only a metal atom that is added, bare or in a complex, may bond to spectators, and not if one of its ligands is their like. Any other bond to one counts as another species, and so as another step. Whether such a layer would form, or last at a process's temperature, isn't tested here. Each reactant and product is at its lowest found, in a cell of its own with the whole layer.", "the_layer_alone_in_rev-vdW-DF2": {"copies_by_their_bonds": {"O to 3 Rh": 12}}, "search": "The learned potential PET-MAD began 18 scans and 40 guesses with the bonds half made, tried tops in 112 further arrangements of the spectators, and refined the lowest. DFT tried 3 of its lowest paths, and a lower one may exist. Moves between sites, of the spectators too, are taken to be faster than the step.", "known_errors": ["Against 15 barriers of small molecules on Ru, Rh, Ir and NiAl, derived from measurements (three are those of functionals that match molecular beams, one of them RPBE), the mean absolute error was 0.41 eV (46% of the mean size) in rev-vdW-DF2, 0.50 (55%) in r²SCAN+rVV10, 0.35 (39%) in optB88-vdW and 0.16 (18%) in RPBE. On average rev-vdW-DF2 put the 7 from the gas 0.56 eV (77%) too low, the 5 splittings on the surface 0.29 eV (31%) too low and the 3 recombinations 0.28 eV (22%) too high. In rev-vdW-DF2, 29 differences between them of over 0.2 eV (0.87 on average) were 58% off, and 86% had the right sign. So rev-vdW-DF2 missed our pass mark (0.2 eV and 25%, with differences under 50% off and 85% right in sign). RPBE met it. Trends between faces are barely tested. No measured case had a halogen, a precursor or a large ligand, or was on Mo or a silicide.", "That check is of clean faces. Among spectators only two values were checked, water's binding among O on Ru and CO's barrier to burning among O on Rh (with 0.44 of a layer, against the measured 0.5), and the mean absolute error was 0.18 eV (20% of the mean size) in rev-vdW-DF2, 0.33 (37%) in r²SCAN+rVV10, 0.18 (21%) in optB88-vdW and 0.27 (30%) in RPBE. These are too few for a pass.", "A lower arrangement may exist. A fragment that is no step's reactant has seldom had such a start.", "Of 161 random states and tops on covered faces, a search twice as long from another seed found one lower by over 0.1 eV for 29 (18%), by 1.12 eV at most, and only a higher one for 25. It found one for 1 of the 2 that had none.", "In 14 random cases with no spin in the narrower cells, VASP's r²SCAN+rVV10 gave the saddles' heights over their two ends within 0.008 eV of this program's on average (1.0% of their mean size), and 0.04 eV at worst."], "outcome": "The top is a saddle that was converged on DFT's forces, with a negative curvature along its mode. DFT relaxations from its two sides gave the structures before and after it. Those could stop at 0.05 eV/Å, so either may be a shelf and no true minimum.", "top_above_the_reactants_eV": {"covered": {"rev-vdW-DF2": 1.49, "r²SCAN+rVV10": 1.45, "optB88-vdW": 1.6, "RPBE": 1.63, "range": "0.18 eV, 12% of their mean size (0.15 eV without RPBE)"}, "clean": {"rev-vdW-DF2": 0.68, "r²SCAN+rVV10": 0.65, "optB88-vdW": 0.73, "RPBE": 0.72}}, "top_above_the_free_molecule_eV": {"covered": {"rev-vdW-DF2": -0.11, "r²SCAN+rVV10": -0.53, "optB88-vdW": 0.14, "RPBE": 0.92, "range": "1.45 eV, 341% of their mean size (0.67 eV without RPBE)", "signs": "differ"}, "clean": {"rev-vdW-DF2": -2.18, "r²SCAN+rVV10": -2.5, "optB88-vdW": -1.98, "RPBE": -1.37}}, "top_above_the_products_eV": {"covered": {"rev-vdW-DF2": 1.4, "r²SCAN+rVV10": 1.3, "optB88-vdW": 1.51, "RPBE": 1.76, "range": "0.46 eV, 31% of their mean size (0.21 eV without RPBE)"}, "clean": {"rev-vdW-DF2": 1.14, "r²SCAN+rVV10": 1.21, "optB88-vdW": 1.13, "RPBE": 1.13}}, "reaction_energy_eV": {"covered": {"rev-vdW-DF2": 0.09, "r²SCAN+rVV10": 0.16, "optB88-vdW": 0.09, "RPBE": -0.13, "range": "0.29 eV, 247% of their mean size (0.07 eV without RPBE)", "signs": "differ, but only by RPBE's"}, "clean": {"rev-vdW-DF2": -0.46, "r²SCAN+rVV10": -0.57, "optB88-vdW": -0.4, "RPBE": -0.4}}, "rise_of_the_top_from_the_clean_face_eV": {"rev-vdW-DF2": 2.06, "r²SCAN+rVV10": 1.97, "optB88-vdW": 2.12, "RPBE": 2.29, "range": "0.32 eV, 15% of their mean size (0.15 eV without RPBE)", "signs": "agree"}, "rates": {"about": "By transition-state theory, at kT/h over the highest in free energy of the top and the two sides, with no tunnelling, diffusion or count of equivalent paths. Where two fragments meet, a constant is per site, and is to be multiplied by both coverages. The adsorbate's atoms vibrate harmonically on a rigid slab, with imaginary modes and those under 50 cm⁻¹ raised to that, which understates the entropy of what is loosely bound. They leave out the layer's own vibrations and the entropy of its arrangements.", "°C": [200, 300, 400], "forward": {"rev-vdW-DF2_zero_point_change_to_the_top_eV": -0.08, "rev-vdW-DF2_prefactor_over_the_top_at_300_°C_per_s": "8.7e+12", "log10_rate_constant_per_s": {"rev-vdW-DF2": [-2.2, 0.5, 2.4], "r²SCAN+rVV10": [-1.8, 0.9, 2.7], "optB88-vdW": [-3.3, -0.5, 1.6], "RPBE": [-3.6, -0.7, 1.4], "range": [1.8, 1.6, 1.3], "range_without_RPBE": [1.5, 1.4, 1.1]}}, "backward": {"rev-vdW-DF2_zero_point_change_to_the_top_eV": -0.04, "rev-vdW-DF2_prefactor_over_the_top_at_300_°C_per_s": "1.3e+13", "log10_rate_constant_per_s": {"rev-vdW-DF2": [-1.5, 1.1, 2.9], "r²SCAN+rVV10": [-0.4, 2.0, 3.7], "optB88-vdW": [-2.7, 0.1, 2.1], "RPBE": [-5.3, -2.0, 0.2], "range": [4.9, 4.0, 3.5], "range_without_RPBE": [2.3, 1.9, 1.6]}}, "from_the_gas": {"about": "Of an ideal gas that is trapped at every collision, and then either leaves or takes this step, on 15 sites a nm². It assumes a free way to where the path begins, which may be a ready hole in the layer, so the real chance may be orders of magnitude lower.", "collisions_per_site_and_s_at_10_Pa": [16000.0, 14000.0, 13000.0], "log10_chance_per_collision_if_the_way_in_is_free": {"rev-vdW-DF2": [-3.1, -3.2, -3.3], "r²SCAN+rVV10": [0.0, -0.1, -0.4], "optB88-vdW": [-5.7, -5.4, -5.2], "RPBE": [-14.1, -12.3, -11.0], "range": [14.1, 12.2, 10.6], "range_without_RPBE": [5.7, 5.3, 4.8]}}}, "in_rev-vdW-DF2": {"apart": {"C2H2*": "C to 2 Rh (×2)", "CH*": "C to 3 Rh"}, "along_the_path": {"before": {"eV_against_the_top_on_the_structures_mesh": -1.46, "parting_C1–C3_Å": 1.37, "bonded": "C to 2 Rh (×2)"}, "top": {"eV_against_the_top_on_the_structures_mesh": 0.0, "parting_C1–C3_Å": 1.87, "bonded": "C to 3 Rh (×2)"}, "after": {"eV_against_the_top_on_the_structures_mesh": -0.53, "parting_C1–C3_Å": 2.5, "bonded": "C to 3 Rh (×2)"}}, "at_the_top": {"bonds_to_the_slab_Å": {"C1–Rh(s)": [1.96, 1.98, 2.23], "C3–Rh(s)": [1.96, 1.99, 2.2]}, "own_bonds_Å": {"C1–H2": 1.1, "C1–C3": 1.87, "C3–H4": 1.1}, "bader_charge_e": -0.3, "bader_charges_e": {"C1": -0.28, "H2": 0.14, "C3": -0.29, "H4": 0.14}, "work_function_eV": {"the_layer_alone": 6.73, "with_it": 6.09}, "wavenumbers_cm-1": "580i 219 454 476 622 648 775 778 877 936 3027 3033", "to_the_nearest_spectators_Å": ["C1–O(l) 2.77", "C3–O(l) 2.77", "C3–O(l) 2.90"], "structure_Å": "C1 0.00 0.00 1.21; H2 -0.27 0.10 2.27; C3 1.87 0.01 1.21; H4 2.13 0.10 2.27; Rh(s) 0.93 0.95 -0.26; Rh(s) -0.35 -1.44 -0.07; Rh(s) -1.66 0.85 -0.01; Rh(s) 2.20 -1.44 -0.08; Rh(s) 3.51 0.85 0.00; O(l) -1.66 -2.22 1.16; O(l) 3.51 -2.22 1.16; O(l) 3.48 2.42 1.19"}}, "notes": ["On the clean face, the C–C distance is already 2.11 Å in the minimum before the saddle, which is past what counts as a bond."], "doubts": ["The barrier to getting through the layer from the gas has no estimate here, and may be what limits this step."], "run_times": ["a search for a fragment's layers with the learned potential PET-MAD (84 atoms): 712 s on 16 vCPUs (AMD EPYC).", "anneals by molecular dynamics, and relaxations with a learned potential, and not DFT (76 atoms): 110 s on one shared H100.", "relaxations with a learned potential, and not DFT (76 atoms): 1 s on one shared H100.", "rev-vdW-DF2 relaxation of a slab in our DFT code, 5 runs (76 atoms): 27 to 43 s each on 16 vCPUs (AMD EPYC).", "rev-vdW-DF2 single point on a slab in our DFT code, with a search for lower electronic states, 3 runs (76 to 80 atoms): 16 to 340 s each on 16 vCPUs (AMD EPYC).", "a search for a fragment's poses with the learned potential PET-MAD (68 atoms): 91 s on 16 vCPUs (AMD EPYC).", "a search for a step's saddles with the learned potential PET-MAD, 3 runs (68 to 80 atoms): 241 to 907 s each on 16 vCPUs (AMD EPYC).", "a search for a fragment's poses among spectators with the learned potential PET-MAD (80 atoms): 334 s on 16 vCPUs (Intel Xeon).", "rev-vdW-DF2 search for a saddle and its ends in our DFT code, with the learned potential PET-MAD choosing the steps (80 atoms): 580 s on 16 vCPUs (AMD EPYC).", "r²SCAN+rVV10 single point on a slab in our DFT code, with a search for lower electronic states, 2 runs (76 to 80 atoms): 114 to 143 s each on 16 vCPUs (AMD EPYC).", "optB88-vdW single point on a slab in our DFT code, with a search for lower electronic states, 2 runs (76 to 80 atoms): 37 to 53 s each on 16 vCPUs (AMD EPYC).", "RPBE single point on a slab in our DFT code, with a search for lower electronic states, 2 runs (76 to 80 atoms): 30 to 48 s each on 16 vCPUs (AMD EPYC).", "rev-vdW-DF2 force constants of an adsorbate by finite differences in our DFT code (80 atoms): 401 s on 16 vCPUs (AMD EPYC)."]}